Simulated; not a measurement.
{"formula": "Sr3SnS4", "space_group": "I4/mmm", "property": "dielectric response", "method": {"name": "r²SCAN perturbation theory for the field, and r²SCAN+rVV10 finite displacements for the vibrations, at 0 K", "program": "dft", "known_error": "In our tests against measurements, in r²SCAN, electronic permittivities of main-group and closed-shell compounds were typically 4% too high (65 crystals)."}, "notes": ["In our tests on crystals that have gaps under 1.5 eV and no Pb or Bi, the electronic permittivity was up to 40% off.", "The indices and the reflectance, at normal incidence, hold well below the gap and above the vibrations, and the polarisability is by Clausius and Mossotti's relation. A single permittivity is a mean over directions, and the single index and the reflectance follow from the mean electronic permittivity. The principal indices are listed lowest first, and the birefringence is their spread.", "Tensors have x along a and y in the plane of a and b, and a Born tensor is that of the atom at its site's listed position, with a row for each direction of the field. An element's sites are numbered in the structure's order.", "The listed frequencies are harmonic, at Γ and transverse, with each degenerate set given once, and a negative one is imaginary. Stability away from Γ wasn't calculated.", "The values leave out spin–orbit coupling.", "The remaining notes are on the crystal's structure and ground state.", "The gap in r²SCAN+rVV10 is typically 20 to 30% too narrow, by our tests.", "With spin–orbit coupling a gap in r²SCAN+rVV10 is usually too narrow, so it needn't be nearer the real one than the gap without."], "caution": "Some of these results are doubtful; see the notes after them.", "structure": {"cell": {"a": 5.963, "c": 11.948}, "sites": [["Sr", "2a", 0, 0, 0], ["Sr", "4d", 0, 0.5, 0.25], ["Sn", "2b", 0, 0, 0.5], ["S", "4c", 0, 0.5, 0], ["S", "4e", 0, 0, 0.2518]], "relaxed_in": "r²SCAN+rVV10", "starting_structure": "a calculated one from the Alexandria database"}, "values": {"static_permittivity": null, "electronic_permittivity": 7.53, "ionic_permittivity": null, "refractive_index": 2.74, "principal_refractive_indices": [2.375, 2.912, 2.912], "birefringence": 0.538, "reflectance_below_the_gap": 0.217, "electronic_polarisability_Å3_per_formula_unit": 34.8, "static_permittivity_tensor": null, "electronic_permittivity_tensor": [[8.48, 0, 0], [0, 8.48, 0], [0, 0, 5.64]], "born_charges_e": [{"site": "Sr1", "mean": 2.34, "tensor": [[2.2, 0, 0], [0, 2.2, 0], [0, 0, 2.63]]}, {"site": "Sr2", "mean": 2.26, "tensor": [[2.26, 0, 0], [0, 2.26, 0], [0, 0, 2.24]]}, {"site": "Sn", "mean": 4.74, "tensor": [[5.2, 0, 0], [0, 5.2, 0], [0, 0, 3.82]]}, {"site": "S1", "mean": -3.28, "tensor": [[-5.7, 0, 0], [0, -1.97, 0], [0, 0, -2.17]]}, {"site": "S2", "mean": -2.52, "tensor": [[-2.13, 0, 0], [0, -2.13, 0], [0, 0, -3.29]]}], "infrared_active_frequencies_cm-1": [-133, 71, 76, 100, 129, 155, 209, 223, 224], "permittivity_that_each_adds": null, "other_optical_frequencies_cm-1": [114, 130, 199, 223, 225], "highest_polar_longitudinal_frequency_cm-1": 286}, "ground_state": {"method": "r²SCAN+rVV10", "program": "dft", "energy_above_hull_meV_per_atom": 32, "magnetic_order": "none"}, "notes_on_the_results": {"notes": ["The least direct gap is only 1.17 eV in r²SCAN+rVV10, whose gaps are usually too narrow, so the electronic permittivity and the figures that grow with it may be too large. In our tests r²SCAN's ε∞ was 7% above measurement in GaAs, but 29% in Cu₂O, whose band edge has d states.", "The static permittivity is too unsure to count as a result. A vibration at Γ is imaginary, at 133i cm⁻¹, so in r²SCAN+rVV10 the crystal would distort, unless zero-point motion or heat holds it. The ions' response holds only at a minimum. Moving the atoms along the vibration at 133i cm⁻¹ would lower the space group to Imm2 or Fmm2, or further, depending on how its components are combined. From the electrons and the real vibrations alone, the static permittivity would be 12.3 in the plane of a and b and 27.7 along c, with a mean of 17.4. That leaves out a polar vibration that came out imaginary or at zero, so a real crystal's value may be far higher for a field along that vibration's dipole.", "The lowest optical vibration's kinetic energy is 78% S and 22% Sn, and the highest one's 86% S and 14% Sr.", "By site, the lowest vibration's kinetic energy is 78% S1 and 22% Sn.", "The structure's symmetry forbids piezoelectricity."]}, "run_times": {"this_property": ["r²SCAN+rVV10 finite-difference Γ-point phonons with their ground state (8 atoms, 147 k-points): 58 s on 16 vCPUs (Intel Xeon).", "r²SCAN DFPT permittivity and Born charges with their ground state (8 atoms, 147 k-points, 588-point k-mesh for the density and further k-points of its own for the field's response): 27 s on 16 vCPUs (AMD EPYC).", "Together these used 23 vCPU-minutes."]}}